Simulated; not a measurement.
{"formula": "Rh2TaSn", "space_group": "I4/mmm", "property": "electric field gradients and quadrupole couplings", "method": {"name": "r²SCAN", "program": "dft", "known_error": "In our tests on 74 crystals, none a known magnet or with a U, 83 quadrupole couplings lay typically 10% from the measured ones, but small ones can be far off, and in four salts with nearly degenerate d orbitals Fe's Mössbauer splittings were mostly 1.6 to 3 times too large."}, "notes": ["The gradients are for atoms at rest. Vzz is the tensor's principal value of largest size. A coupling is the size of eQVzz/h, for the isotope's tabulated quadrupole moment Q (Stone, IAEA, INDC(NDS)-0833, 2021).", "Spin–orbit coupling is left out, which can move the gradients at and beside Ta and Sn. In our tests it moved some heavy elements' by next to nothing, and Bi's in Bi₂Se₃ by over half.", "The gradients are those of the magnetic state, whose order, uneven filling of the orbitals or slight distortion can give a site a gradient or an asymmetry that the structure's symmetry forbids. Where it makes a site's atoms differ, the largest is given. An NQR line leaves out the hyperfine field of that order, which would split it."], "caution": "Some of these results are doubtful; see the notes after them.", "structure": {"cell": {"a": 4.117, "c": 7.584}, "sites": [["Rh", "4d", 0, 0.5, 0.25], ["Ta", "2a", 0, 0, 0], ["Sn", "2b", 0, 0, 0.5]], "relaxed_in": "r²SCAN", "starting_structure": "a calculated one from the Alexandria database"}, "values": {"sites": {"Rh": {"Vzz_1e21_V_per_m2": -0.59, "asymmetry": 0.0}, "Ta": {"Vzz_1e21_V_per_m2": 1.9, "asymmetry": 0.0, "Vzz_axis": "along c", "isotope": "181Ta", "quadrupole_coupling_size_MHz": 146, "highest_NQR_line_MHz": 31.3}, "Sn": {"Vzz_1e21_V_per_m2": 10.4, "asymmetry": 0.0}}}, "ground_state": {"method": "r²SCAN", "program": "dft", "energy_above_hull_meV_per_atom": 80, "magnetic_order": "ferromagnetic", "kind_of_order_is_decided_in_this_method": false}, "notes_on_the_results": {"notes": ["By Löwdin's projections, Ta's d orbitals hold 3.92 electrons, and dxy + dx²−y² − (dxz + dyz)/2 − dz² is +0.28, with z along the axis of Vzz. These counts move charge from anions to cations, so they compare only between sites with like neighbours, and to about 0.03 electron. A positive imbalance makes Vzz more positive, but uneven p orbitals, which aren't counted, often outweigh it.", "At Rh and Sn, a coarser mesh of k-points may change the gradient by up to a quarter, or by 0.04 × 10²¹ V/m² where it is small.", "The remaining notes are on the crystal's structure and ground state.", "The magnetic order is undecided, since the lowest states are too close to rank with confidence. DFT often gives a metal weak moments that the real one lacks, so this one's may not be real."]}, "run_times": {"this_property": ["r²SCAN single point with electric field gradients, 2 runs (4 atoms, spin-polarised): 36 s (6,400 k-points) and 67 s (16,000 k-points) on 16 vCPUs (AMD EPYC).", "r²SCAN single point (4 atoms, 3,456 k-points, spin-polarised): 83 s on 4 vCPUs (AMD EPYC).", "Together these used 33 vCPU-minutes."]}}